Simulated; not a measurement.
{"title": "The residual resistivity of Rh (fcc) with Pt on sites of Rh, 5.8 for each 100 of all its sites", "composition, at.%": {"Rh": 94.2, "Pt": 5.8}, "the perfect crystal": "Rh (fcc), Fm-3m (225)", "series": ["The residual resistivity of Rh (fcc) with Pt on sites of Rh", "The residual resistivity of Rh (fcc) with defects, about 6 for each 100 of all the crystal's sites", "The residual resistivity of metals with Pt on sites of the host, about 6 for each 100 of all the crystal's sites"], "method": "The Kubo–Greenwood formula, summed by our own script on the levels and velocities of plane-wave PAW DFT in VASP 6.6.1, in r²SCAN, PBEsol and LDA, all on structures that PBEsol relaxed at 400 eV on 2×2×2 k-points. Each method has one self-consistent run on each cell, on 8 other inequivalent k-points, at 400 eV, with a Gaussian smearing of 0.1 eV and the PBE PAW datasets Rh and Pt. The runs have no spin, and no moments were tried. A periodic cell conducts perfectly by itself, so each one's conductivity, as a mean over directions, was summed with an added scattering rate η of 0.1 to 0.5 eV (a Lorentzian's half width), and fitted to 1/(ρ + aη) + cη. The result is the cells' mean ρ, and the extrapolation is our own. The atoms are at rest, so it leaves out phonons, as well as grain boundaries, surfaces, spin–orbit coupling and localisation beyond the cell.", "structures found by": "Three supercells of different shapes each had 208 Rh sites. In each, 12 random Rh atoms were replaced by Pt. Each cell was shaken and relaxed on the learned potential PET-MAD, and PBEsol then relaxed its atoms and its cell. The disorder is frozen in, and wasn't annealed. We didn't calculate whether the crystal would hold so much, or would hold it in this form, so a real film may instead have other defects, clusters or a second phase.", "our tests": "We compared about 680 of our results with about 3 defects for each 100 sites, in PBEsol, with the dilute limit by another method and program, which they needn't match exactly. In hosts with ample carriers, about 530 defects with no spin gave a median of 0.99 times that limit, with four fifths between 0.78 and 1.22 times, and all between 0.3 and 2.5. Another 70 weak scatterers, whose limit is under 5 µΩ·cm, gave 0.8 to 2.3 times, and 34 that were run with spin 0.2 to 1.9. In semimetals and other hosts with few carriers, 46 gave 0.1 to 3.3 times. That leaves out the cases that we call unresolved and ten whose guests lay in another place, and no larger amount was compared. The functionals share these errors, so their spread is no bound on them.", "lab check": "This method narrowly passed its lab check on crystals. r²SCAN (or PBEsol, for three with moments) was off by a factor of 1.32 on average, where our limit for passing is 1.35, against the measured residual resistivities of 21 crystals with 2 to 26% of vacancies or solutes. It gave 0.6 to 1.3 times the measured value, but 3.5 times for one nitride whose perfect crystal is unstable. It put in the right order all ten pairs that differ only in amount, and whose measured values differ by over 20%. None had interstitials or exchanged atoms, and none was of NiAl, TiN, Ru, Mo, Rh or Ir.", "doubts": ["The perfect crystal should give zero, but gives 0.31 µΩ·cm in r²SCAN, 0.33 µΩ·cm in PBEsol and 0.32 µΩ·cm in LDA, as the fit can take low transitions between a crystal's own bands for scattering. This value may be too high by about as much.", "Spin–orbit coupling, which these values lack, raised the resistivity of a lone defect of their sort by 44% in our other runs.", "Some of these results are doubtful; see the notes after them."], "the methods' range, as % of their mean": 8, "each element's rough share of the states at the Fermi level within the atoms' spheres, in r²SCAN, %": {"Rh": 96, "Pt": 4}, "the first cell": {"vectors, Å": [[3.788, -9.449, 9.453], [3.785, -7.575, -11.358], [13.235, 5.666, 0.006]], "atoms, Å": [["Rh", 17.02, -3.8, -9.46], ["Rh", 17.02, -5.69, -7.57], ["Rh", 17.02, -7.58, -5.68], ["Rh", 15.14, -11.36, -3.79], ["Rh", 17.03, -9.45, -3.81], ["Rh", 18.92, -7.58, -3.79], ["Rh", 15.13, -13.26, -1.9], ["Rh", 18.93, -9.46, -1.9], ["Rh", 11.35, -5.69, -9.47], ["Rh", 13.25, -3.81, -9.45], ["Rh", 15.14, -1.91, -9.45], ["Rh", 9.44, -9.47, -7.59], ["Rh", 11.36, -7.57, -7.59], ["Rh", 13.24, -5.68, -7.57], ["Rh", 15.13, -3.8, -7.57], ["Rh", 9.45, -11.36, -5.68], ["Rh", 11.35, -9.46, -5.67], ["Rh", 13.25, -7.57, -5.68], ["Rh", 15.13, -5.69, -5.68], ["Rh", 17.01, -3.8, -5.69], ["Rh", 9.46, -13.25, -3.8], ["Rh", 11.34, -11.36, -3.78], ["Rh", 13.25, -9.45, -3.78], ["Rh", 15.14, -7.57, -3.79], ["Rh", 17.01, -5.7, -3.79], ["Rh", 9.46, -15.14, -1.91], ["Rh", 11.35, -13.26, -1.92], ["Rh", 13.25, -11.36, -1.91], ["Rh", 15.13, -9.46, -1.91], ["Rh", 17.04, -7.57, -1.91], ["Rh", 15.14, -11.35, -0.01], ["Rh", 17.04, -9.46, 0.01], ["Rh", 18.92, -7.57, 0.0], ["Rh", 5.67, -7.58, -9.47], ["Rh", 7.56, -5.7, -9.48], ["Rh", 9.47, -3.82, -9.48], ["Rh", 5.67, -9.47, -7.58], ["Rh", 7.55, -7.58, -7.59], ["Rh", 9.47, -5.69, -7.58], ["Rh", 11.37, -3.81, -7.57], ["Rh", 13.24, -1.91, -7.57], ["Rh", 15.13, -0.01, -7.57], ["Rh", 5.68, -11.37, -5.7], ["Rh", 7.56, -9.48, -5.69], ["Rh", 11.37, -5.68, -5.68], ["Rh", 13.24, -3.8, -5.68], ["Rh", 15.13, -1.92, -5.69], ["Rh", 7.58, -11.37, -3.79], ["Rh", 9.45, -9.47, -3.78], ["Rh", 11.36, -7.57, -3.77], ["Rh", 13.24, -5.68, -3.79], ["Rh", 15.13, -3.8, -3.78], ["Rh", 7.57, -13.25, -1.9], ["Rh", 9.44, -11.35, -1.92], ["Rh", 11.35, -9.45, -1.91], ["Rh", 13.23, -7.57, -1.91], ["Rh", 15.13, -5.67, -1.91], ["Rh", 17.01, -3.8, -1.88], ["Rh", 7.57, -15.13, -0.01], ["Rh", 9.44, -13.26, -0.02], ["Rh", 13.24, -9.45, -0.02], ["Rh", 17.03, -5.67, 0.0], ["Rh", 15.15, -9.46, 1.9], ["Rh", 17.03, -7.57, 1.9], ["Rh", 3.78, -7.57, -7.58], ["Rh", 5.66, -5.7, -7.57], ["Rh", 5.67, -7.57, -5.7], ["Rh", 7.55, -5.68, -5.66], ["Rh", 9.47, -3.8, -5.65], ["Rh", 11.36, -1.9, -5.66], ["Rh", 13.23, -0.01, -5.68], ["Rh", 7.57, -7.56, -3.78], ["Rh", 9.46, -5.67, -3.77], ["Rh", 11.35, -3.79, -3.78], ["Rh", 13.23, -1.91, -3.79], ["Rh", 5.68, -11.36, -1.89], ["Rh", 7.58, -9.46, -1.88], ["Rh", 9.46, -7.56, -1.89], ["Rh", 11.35, -5.68, -1.89], ["Rh", 13.24, -3.79, -1.89], ["Rh", 15.13, -1.92, -1.89], ["Rh", 7.57, -11.35, -0.01], ["Rh", 9.44, -9.44, -0.01], ["Rh", 11.35, -7.56, -0.01], ["Rh", 13.23, -5.67, 0.0], ["Rh", 15.13, -3.79, 0.0], ["Rh", 7.57, -13.24, 1.88], ["Rh", 9.43, -11.34, 1.9], ["Rh", 11.34, -9.43, 1.9], ["Rh", 13.23, -7.56, 1.9], ["Rh", 15.13, -5.66, 1.9], ["Rh", 17.03, -3.79, 1.9], ["Rh", 13.25, -9.44, 3.8], ["Rh", 15.14, -7.56, 3.78], ["Rh", 17.02, -5.67, 3.78], ["Rh", 3.79, -5.68, -5.69], ["Rh", 5.66, -3.79, -5.66], ["Rh", 7.55, -1.89, -5.65], ["Rh", 3.79, -7.57, -3.79], ["Rh", 5.67, -5.68, -3.78], ["Rh", 7.56, -3.8, -3.79], ["Rh", 9.47, -1.9, -3.79], ["Rh", 11.35, 0.0, -3.78], ["Rh", 13.23, 1.9, -3.78], ["Rh", 5.68, -7.56, -1.89], ["Rh", 7.57, -5.68, -1.89], ["Rh", 9.47, -3.8, -1.89], ["Rh", 11.35, -1.9, -1.89], ["Rh", 13.22, -0.01, -1.89], ["Rh", 5.68, -9.46, 0.0], ["Rh", 7.57, -7.57, 0.0], ["Rh", 9.46, -5.68, 0.0], ["Rh", 11.35, -3.79, 0.0], ["Rh", 13.23, -1.91, 0.0], ["Rh", 5.68, -11.34, 1.89], ["Rh", 7.57, -9.46, 1.89], ["Rh", 9.46, -7.57, 1.89], ["Rh", 11.35, -5.68, 1.89], ["Rh", 13.24, -3.79, 1.89], ["Rh", 15.13, -1.91, 1.91], ["Rh", 7.57, -11.34, 3.78], ["Rh", 9.45, -9.45, 3.78], ["Rh", 11.35, -7.57, 3.78], ["Rh", 13.24, -5.67, 3.78], ["Rh", 15.14, -3.78, 3.78], ["Rh", 13.24, -7.56, 5.67], ["Rh", 15.14, -5.67, 5.67], ["Rh", 17.02, -3.78, 5.68], ["Rh", 5.68, -13.22, 3.76], ["Rh", 3.79, -3.77, -3.79], ["Rh", 5.66, -1.89, -3.8], ["Rh", 7.56, 0.0, -3.79], ["Rh", 3.81, -5.67, -1.89], ["Rh", 5.66, -3.79, -1.89], ["Rh", 9.47, 0.01, -1.89], ["Rh", 11.34, 1.88, -1.89], ["Rh", 13.23, 3.78, -1.89], ["Rh", 3.8, -7.58, 0.0], ["Rh", 5.68, -5.68, 0.0], ["Rh", 7.57, -3.8, 0.01], ["Rh", 9.47, -1.9, 0.01], ["Rh", 11.35, 0.0, 0.0], ["Rh", 13.22, 1.9, 0.01], ["Rh", 5.68, -7.57, 1.89], ["Rh", 7.57, -5.69, 1.87], ["Rh", 9.47, -3.79, 1.88], ["Rh", 11.35, -1.89, 1.89], ["Rh", 13.23, -0.01, 1.91], ["Rh", 5.68, -9.45, 3.78], ["Rh", 7.57, -7.57, 3.78], ["Rh", 9.47, -5.7, 3.77], ["Rh", 11.37, -3.78, 3.77], ["Rh", 13.24, -1.9, 3.78], ["Rh", 15.13, -0.01, 3.79], ["Rh", 5.68, -11.34, 5.67], ["Rh", 7.57, -9.45, 5.67], ["Rh", 9.46, -7.57, 5.67], ["Rh", 11.36, -5.69, 5.67], ["Rh", 13.25, -3.78, 5.67], ["Rh", 15.13, -1.9, 5.67], ["Rh", 11.35, -7.57, 7.56], ["Rh", 13.24, -5.69, 7.55], ["Rh", 15.14, -3.78, 7.55], ["Rh", 1.89, -3.76, -1.9], ["Rh", 3.78, -1.89, -1.89], ["Rh", 5.66, 0.01, -1.89], ["Rh", 3.79, -3.77, 0.0], ["Rh", 5.66, -1.89, 0.01], ["Rh", 7.56, 0.0, 0.01], ["Rh", 9.46, 1.88, 0.0], ["Rh", 11.36, 3.76, 0.0], ["Rh", 3.79, -5.68, 1.9], ["Rh", 5.66, -3.78, 1.88], ["Rh", 7.57, -1.88, 1.88], ["Rh", 9.46, 0.0, 1.89], ["Rh", 11.35, 1.89, 1.9], ["Rh", 3.79, -7.56, 3.78], ["Rh", 5.66, -5.69, 3.78], ["Rh", 9.47, -1.87, 3.77], ["Rh", 11.35, 0.0, 3.78], ["Rh", 5.68, -7.56, 5.67], ["Rh", 7.56, -5.7, 5.68], ["Rh", 11.36, -1.88, 5.67], ["Rh", 5.68, -9.45, 7.56], ["Rh", 7.57, -7.56, 7.56], ["Rh", 9.46, -5.69, 7.57], ["Rh", 1.89, -1.89, 0.0], ["Rh", 3.78, 0.0, 0.0], ["Rh", 5.67, 1.89, 0.0], ["Rh", 1.89, -3.77, 1.9], ["Rh", 3.78, -1.89, 1.89], ["Rh", 5.67, 0.0, 1.89], ["Rh", 3.78, -3.79, 3.78], ["Rh", 3.78, -5.68, 5.67], ["Rh", 3.79, -7.56, 7.56], ["Rh", 0.0, 0.0, 0.0], ["Pt", 17.03, -11.36, -1.9], ["Pt", 9.46, -7.57, -5.68], ["Pt", 11.34, -11.34, -0.03], ["Pt", 15.13, -7.57, 0.0], ["Pt", 13.27, -11.34, 1.9], ["Pt", 7.55, -3.81, -7.56], ["Pt", 5.68, -9.46, -3.79], ["Pt", 15.13, -0.01, -3.78], ["Pt", 15.13, -0.01, 0.0], ["Pt", 7.57, -1.89, -1.89], ["Pt", 7.56, -3.79, 3.77], ["Pt", 9.47, -3.78, 5.68]]}, "notes_on_the_results": {"doubts": ["In r²SCAN, PBEsol and LDA a higher range of η moves the value by over 20%."]}, "run_times": ["relaxations with the learned potential PET-MAD, and not DFT, 4 runs (208 atoms): 29 to 39 s each on 4 vCPUs (AMD EPYC).", "PBEsol relaxation, in VASP, 4 runs (208 atoms): 1,520 to 3,073 s each on 32 vCPUs (AMD EPYC, Intel Xeon).", "r²SCAN single point with optical matrix elements, in VASP, 6 runs (208 atoms): 2,583 to 12,296 s each on 32 vCPUs (AMD EPYC).", "PBEsol single point with optical matrix elements, in VASP, 6 runs (208 atoms): 1,540 to 6,774 s each on 32 vCPUs (AMD EPYC, Intel Xeon).", "LDA single point with optical matrix elements, in VASP, 6 runs (208 atoms): 1,987 to 5,307 s each on 32 vCPUs (AMD EPYC, Intel Xeon)."]}